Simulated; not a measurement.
{"step": "CH2NH2* → CH2NH* + H*", "face": "ScSi(010)", "about": "Part of a network of reactions for the thermal atomic layer deposition of ScSi on itself. The slab was cut from the crystal at rev-vdW-DF2's lattice (a = 3.975, b = 9.870, c = 3.658 Å), and is 7.6 Å thick, with its lowest 50% of atoms held and Sc and Si outermost. In rev-vdW-DF2 it had the lowest surface energy of 26 endings of 9 low-index faces that aren't polar, each in its smallest cell, at chemical potentials midway between those of the film's equilibria with its two neighbouring solids. In rev-vdW-DF2's tests of this slab with Cl, CO and an adatom, a finer k-mesh than the energies' moved an energy of adsorption by up to 0.01 eV (0.6%), a wider cell (where the site was the same) by 0.007 eV (0.3%), and more held layers by 0.02 eV (1.1%), where the percentages are of those energies' mean size. Its low work function can bring the program's warning of density in the vacuum, but 7.5 Å more vacuum moved the energies of HN(CH₃)₂, CH₃ and Br by at most 0.001 eV (0.1% of their binding).", "method": "Plane-wave PAW DFT in our DFT code. rev-vdW-DF2 made the structures and vibrations, from starts that learned potentials proposed, and r²SCAN+rVV10, optB88-vdW and RPBE are single points on those structures. optB88-vdW is close kin to rev-vdW-DF2, so their agreement shows little, and RPBE has no dispersion, so it binds large fragments too weakly. A star marks what is adsorbed. Each fragment is alone in its cell on a clean face, where a film that grows is crowded and rough. Energies are electronic, with no zero-point energy unless they say so. The slab is Sc32Si32, with its lowest 32 atoms held, in a cell of 1.16 nm² by 25 Å, with a dipole correction. Its k-mesh is 2×2 shifted for structures and 3×3 for energies, which are extrapolated from a Gaussian smearing of 0.2 eV. Each energy had a search for lower electronic states. rev-vdW-DF2's also tested for a magnet, and the other methods have spin only where it found one. Wavenumbers are with the slab held still, so by the reduced mass the stretch of a bond to one of its atoms is too low, by up to about half where that atom is much the lighter. Reactants and products are each at their lowest found, and apart, from runs that aren't among those timed here. Atoms count as bonded within 1.22 times the sum of their covalent radii plus 0.1 Å, and hollows of different stacking aren't told apart.", "search": "The learned potential PET-MAD began 18 scans and 40 guesses with the bonds half made, and refined the lowest, which it also tried at 24 other places. Another learned potential climbed from 32 copies of the lowest tops. DFT tried 3 of the lowest paths, and a lower one may exist. Moves between sites and conformers are taken to be faster than the step. One calculator jumped between all these structures, which is the likely cause of any warning on its trajectory's energy.", "known_errors": ["Against 15 barriers of small molecules on Ru, Rh, Ir and NiAl, derived from measurements (three are those of functionals that match molecular beams, one of them RPBE), the mean absolute error was 0.41 eV (46% of the mean size) in rev-vdW-DF2, 0.50 (55%) in r²SCAN+rVV10, 0.35 (39%) in optB88-vdW and 0.16 (18%) in RPBE. On average rev-vdW-DF2 put the 7 from the gas 0.56 eV (77%) too low, the 5 splittings on the surface 0.29 eV (31%) too low and the 3 recombinations 0.28 eV (22%) too high. In rev-vdW-DF2, 29 differences between them of over 0.2 eV (0.87 on average) were 58% off, and 86% had the right sign. So rev-vdW-DF2 missed our pass mark (0.2 eV and 25%, with differences under 50% off and 85% right in sign). RPBE met it. Trends between faces are barely tested. No measured case had a halogen, a precursor or a large ligand, or was on Mo or a silicide.", "A random 162 steps were searched again on PET-MAD alone, about three times as hard and from another seed. In rev-vdW-DF2 its top was over 0.1 eV lower (about 14% of a typical barrier) in 24, and that much higher in 11. Only 10 of the lower ones were converged saddles that lead to the products, and those were at most 0.5 eV lower.", "As a test of the program alone, VASP made r²SCAN+rVV10 single points on the same structures for 1099 steps of smaller fragments without spin. Its barriers differed from our DFT code's by a mean 0.004 eV (0.6% of their mean size), and by at most 0.03."], "outcome": "The top is a saddle that was converged on DFT's forces, with a negative curvature along its mode. DFT relaxations from its two sides gave the structures before and after it. Those could stop at 0.05 eV/Å, so either may be a shelf and no true minimum.", "top_above_the_reactants_eV": {"rev-vdW-DF2": 1.01, "r²SCAN+rVV10": 1.14, "optB88-vdW": 1.06, "RPBE": 1.16, "range": "0.15 eV, 14% of their mean size (0.13 eV without RPBE)"}, "reaction_energy_eV": {"rev-vdW-DF2": -0.06, "r²SCAN+rVV10": -0.01, "optB88-vdW": -0.1, "RPBE": 0.02, "range": "0.12 eV, of values near zero (0.09 eV without RPBE)", "signs": "too near zero to tell"}, "rates": {"about": "By transition-state theory, at kT/h over the highest in free energy of the top and the two sides, with no tunnelling, diffusion or count of equivalent paths. Where two fragments meet, a constant is per site, and is to be multiplied by both coverages. The adsorbate's atoms vibrate harmonically on a rigid slab, with imaginary modes and those under 50 cm⁻¹ raised to that, which understates the entropy of what is loosely bound.", "°C": [200, 300, 400], "forward": {"rev-vdW-DF2_zero_point_change_to_the_top_eV": -0.23, "rev-vdW-DF2_prefactor_over_the_top_at_300_°C_per_s": "4.1e+12", "log10_rate_constant_per_s": {"rev-vdW-DF2": [4.2, 5.7, 6.8], "r²SCAN+rVV10": [2.8, 4.6, 5.8], "optB88-vdW": [3.6, 5.3, 6.4], "RPBE": [2.7, 4.5, 5.7], "range": [1.5, 1.2, 1.1], "range_without_RPBE": [1.4, 1.1, 1.0]}}, "backward": {"rev-vdW-DF2_zero_point_change_to_the_top_eV": 0.0, "rev-vdW-DF2_prefactor_over_the_top_at_300_°C_per_s": "7.8e+12", "log10_rate_constant_per_s": {"rev-vdW-DF2": [1.5, 3.5, 4.9], "r²SCAN+rVV10": [0.6, 2.8, 4.3], "optB88-vdW": [0.5, 2.7, 4.2], "RPBE": [0.8, 2.9, 4.4], "range": [1.0, 0.8, 0.7], "range_without_RPBE": [1.0, 0.8, 0.7]}}}, "in_rev-vdW-DF2": {"apart": {"CH2NH2*": "C to 1 Sc; N to 1 Sc", "CH2NH*": "C to 2 Sc; N to 1 Sc", "H*": "H to 2 Sc"}, "along_the_path": {"before": {"eV_against_the_top_on_the_structures_mesh": -1.0, "parting_N4–H6_Å": 1.03, "bonded": "C to 2 Sc; N to 1 Sc"}, "top": {"eV_against_the_top_on_the_structures_mesh": 0.0, "parting_N4–H6_Å": 1.58, "bonded": "C to 2 Sc; N to 1 Sc; H to 1 Sc"}, "after": {"eV_against_the_top_on_the_structures_mesh": -0.6, "parting_N4–H6_Å": 2.83, "bonded": "C to 2 Sc; H to 1 Sc; N to 1 Sc; H to 2 Sc and 1 Si"}}, "at_the_top": {"bonds_to_the_slab_Å": {"C1–Sc(s)": [2.33, 2.61], "N4–Sc(s)": [2.08], "H6–Sc(s)": [2.02]}, "own_bonds_Å": {"C1–H2": 1.12, "C1–H3": 1.11, "C1–N4": 1.44, "N4–H5": 1.02}, "bader_charge_e": -1.1, "bader_charges_e": {"C1": -0.09, "H2": -0.06, "H3": -0.03, "N4": -1.09, "H5": 0.34, "H6": -0.18}, "work_function_eV": {"clean": 2.93, "with_it": 3.04}, "d_band_centre_of_the_bonded_atoms_when_clean_eV": 1.38, "largest_move_of_a_slab_atom_Å": 0.3, "wavenumbers_cm-1": "1067i 146 160 230 263 387 443 638 771 860 1051 1075 1190 1215 1379 2746 2839 3388", "structure_Å": "C1 0.00 0.00 1.97; H2 -0.12 1.06 2.30; H3 0.90 -0.44 2.45; N4 -1.18 -0.79 2.15; H5 -1.74 -0.61 2.99; H6 -2.09 -0.03 1.10; Sc(s) 1.15 0.84 0.13; Sc(s) -1.14 -1.57 0.22"}}, "run_times": ["a search for a fragment's poses with the learned potential PET-MAD (70 atoms): 208 s on 16 vCPUs (Intel Xeon).", "a search for a step's saddles with the learned potential PET-MAD (70 atoms): 922 s on 16 vCPUs (Intel Xeon).", "rev-vdW-DF2 search for a saddle and its ends in our DFT code, with the learned potential PET-MAD choosing the steps, 2 runs (70 atoms): 454 to 624 s each on 16 vCPUs (AMD EPYC, Intel Xeon).", "rev-vdW-DF2 relaxation of a slab in our DFT code (64 atoms): 66 s on 16 vCPUs (Intel Xeon).", "rev-vdW-DF2 single point on a slab in our DFT code, with a search for lower electronic states, 3 runs (64 to 70 atoms): 26 to 242 s each on 16 vCPUs (AMD EPYC, Intel Xeon).", "r²SCAN+rVV10 single point on a slab in our DFT code, with a search for lower electronic states, 2 runs (64 to 70 atoms): 99 to 755 s each on 16 vCPUs (AMD EPYC, Intel Xeon).", "optB88-vdW single point on a slab in our DFT code, with a search for lower electronic states, 2 runs (64 to 70 atoms): 34 to 127 s each on 16 vCPUs (AMD EPYC, Intel Xeon).", "RPBE single point on a slab in our DFT code, with a search for lower electronic states, 2 runs (64 to 70 atoms): 48 to 56 s each on 16 vCPUs (Intel Xeon).", "searches for saddles and their ends with a learned potential, and not DFT (70 atoms): 21 s on one shared H100.", "rev-vdW-DF2 force constants of an adsorbate by finite differences in our DFT code (70 atoms): 473 s on 16 vCPUs (AMD EPYC)."]}